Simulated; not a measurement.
{"formula": "Ba3Sn2Sb2", "space_group": "C2/m", "property": "refractive index and optical absorption", "method": {"name": "r²SCAN with spin–orbit coupling, by independent particles, without excitons, local fields or phonons", "program": "dft"}, "notes": ["Optical spectrum by independent particles, in the DFT code with r²SCAN and spin–orbit coupling, on the structure that r²SCAN+rVV10 relaxed, without excitons, local fields or phonons. Each transition is smeared by 0.1 eV, which limits how well an onset is placed."], "caution": "Some of these results are doubtful; see the notes after them.", "values": {"refractive_index_at_589_nm": null, "onset_of_direct_absorption_at_1_per_μm_eV": null}, "structure": {"cell": {"a": 13.076, "b": 4.805, "c": 9.747, "beta": 120.39}, "sites": [["Ba", "2a", 0, 0, 0], ["Ba", "4i", 0.165, 0, 0.6199], ["Sn", "4i", 0.2906, 0, 0.1045], ["Sb", "4i", 0.4581, 0, 0.7012]], "relaxed_in": "r²SCAN+rVV10", "starting_structure": "a calculated one from the Alexandria database"}, "ground_state": {"method": "r²SCAN+rVV10", "program": "dft", "energy_above_hull_meV_per_atom": 31, "magnetic_order": "none"}, "notes_on_the_results": {"notes": ["Since the spectrum couldn't be moved to HSE06's gap, none of the figures in these notes is given as a value.", "The coupling has inverted r²SCAN's bands, as their symmetry shows, so the gap has closed and opened again. A shift would move such a gap the wrong way. So the spectrum isn't moved to HSE06's gap. r²SCAN's least direct gap is 0.01 eV with the coupling and 0.06 without, and its band gap 0.01 and 0.06.", "Averaged over polarisations, absorption reaches 1 per μm (10⁴ cm⁻¹) at 0.06 eV, which is 0.05 eV above the band gap of 0.01 eV, and 10 per μm at 0.73 eV. At 589 nm (2.10 eV) it is 31 per μm.", "Some polarisation reaches 1 per μm at 0.05 eV, and at 0.53 eV all of them do, a spread of 0.48 eV. The first polarisation lies along b and the last at 18° from a, 90° apart.", "Up to 7 eV, the mean ε₂, smoothed by 0.1 eV, has peaks of 11 at 0.1 eV, 11 at 0.8 eV and 16 at 2.9 eV.", "With the ions held, the mean permittivity is 48.72 in the static limit, for a long-wave index of 6.98 and a birefringence of 3.737. At 589 nm the mean refractive index is 3.77 (3.47 at 20° from c, 3.74 along b and 4.08 at 51° from a), with a birefringence of 0.619. That photon's energy lies above the direct gap, so the index there is the real part of a complex one, and can change fast with the wavelength. The mean index doesn't rise from 656 nm to 486, where it is 3.84 and 3.62, so it has no Abbe number.", "Sunlight (AM1.5G) offers 69.0 mA/cm² above the band gap of 0.01 eV, of which a film 500 nm thick on a mirror, with no reflection at its front, absorbs 68.8. With only the radiative loss of a perfect absorber with that gap, the film's efficiency would be 0.1%.", "Without the coupling, by the same functional and shift, absorption would reach 1 per μm at 0.08 eV, which is 0.02 eV above its band gap of 0.06 eV; the spread between polarisations would be 0.49 eV; at 589 nm the absorption would be 31 per μm and the index 3.85; the film's efficiency would be 0.1%.", "With the coupling the unshifted direct gap is under 0.15 eV. In this sum one k-point at so narrow a gap stands for its whole cell of the mesh, or is missed, so the absorption near the edge and the permittivity can be out several times over.", "The remaining notes are on the crystal's structure and ground state.", "In r²SCAN+rVV10, a gap as narrow as this crystal's is often half the real one, or less."], "on_the_method": {"known_error": "Our tests don't cover a spectrum that fails its checks."}}, "run_times": {"this_property": ["r²SCAN single point, 2 runs (7 atoms): 7 s (36 k-points) and 17 s (180 k-points) on 4 vCPUs (AMD EPYC).", "r²SCAN single point with band energies (7 atoms, 108 k-points, bands at 157 k-points): 6 s on 16 vCPUs (AMD EPYC).", "r²SCAN single point with band energies, 2 runs (7 atoms, 108 k-points, bands at 5 k-points): 12 s each on 4 vCPUs (AMD EPYC).", "HSE06 single point with band energies, 4 runs (7 atoms, 72 k-points): from 20 s to 26 s (both of those: bands at 7 k-points) on 16 vCPUs (AMD EPYC), summing to 96 s.", "r²SCAN+SOC single point with band energies (7 atoms, 60 k-points, with a search for the band edges over many further k-points): 24 s on 16 vCPUs (AMD EPYC).", "r²SCAN+SOC ground state and band symmetries (7 atoms, 6×6×6 k-mesh): 75 s on 16 vCPUs (AMD EPYC).", "r²SCAN+SOC single point with independent-particle optics (7 atoms, 192 k-points, 1,536-point k-mesh for the optics, 208 bands): 6.0 min on 16 vCPUs (AMD EPYC).", "r²SCAN single point with independent-particle optics (7 atoms, 192 k-points, 1,536-point k-mesh for the optics, 104 bands): 39 s on 16 vCPUs (AMD EPYC).", "r²SCAN single point with independent-particle optics (7 atoms, 120 k-points, 60-point k-mesh for the optics, 104 bands, k·p interpolation between the k-points): 53 s on 4 vCPUs (AMD EPYC).", "Together these used 2.8 vCPU-hours."]}}